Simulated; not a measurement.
{"formula": "Pt2Sn", "space_group": "Pnma", "property": "electric field gradients and quadrupole couplings", "method": {"name": "r²SCAN", "program": "dft", "known_error": "These runs use's own PAW data, which differ from the ground state's."}, "notes": ["The gradients are for atoms at rest. Vzz is the tensor's principal value of largest size. A site's number counts its element's sites in the structure's order.", "Spin–orbit coupling is left out, which can move the gradients at and beside Pt and Sn. In our tests it moved some heavy elements' by next to nothing, and Bi's in Bi₂Se₃ by over half."], "caution": "Some of these results are doubtful; see the notes after them.", "values": {"sites": {"Pt1": {"Vzz_1e21_V_per_m2": 17.8, "asymmetry": 0.48, "Vzz_axis": "at 53° to its shortest bond (to Sn)"}, "Pt2": {"Vzz_1e21_V_per_m2": 9.01, "asymmetry": 0.23, "Vzz_axis": "at 43° to its shortest bond (to Sn)"}, "Sn": {"Vzz_1e21_V_per_m2": -12.3, "asymmetry": 0.39}}}, "structure": {"cell": {"a": 6.428, "b": 3.721, "c": 8.755}, "sites": [["Pt", "4c", 0.0884, 0.25, 0.1977], ["Pt", "4c", 0.1116, 0.25, 0.5954], ["Sn", "4c", 0.1955, 0.25, 0.9022]], "relaxed_in": "r²SCAN", "starting_structure": "a calculated one from the Alexandria database"}, "ground_state": {"method": "r²SCAN", "program": "dft", "energy_above_hull_meV_per_atom": 73, "magnetic_order": "none"}, "notes_on_the_results": {"notes": ["By Löwdin's projections in the DFT code, Pt1's d orbitals hold 9.12 electrons, and dxy + dx²−y² − (dxz + dyz)/2 − dz² is 0.00, with z along the axis of Vzz; Pt2's d orbitals hold 9.09 electrons, and dxy + dx²−y² − (dxz + dyz)/2 − dz² is 0.00, with z along the axis of Vzz. These counts move charge from anions to cations, so they compare only between sites with like neighbours, and to about 0.03 electron. A positive imbalance makes Vzz more positive, but uneven p orbitals, which aren't counted, often outweigh it.", "The gradient at Pt1 and Pt2 is what is left of large parts that cancel.", "At Sn, a coarser mesh of k-points may change the gradient by up to a quarter, or by 0.04 × 10²¹ V/m² where it is small.", "We haven't compared a gradient at Pt1 and Pt2 with measurement, so the known error doesn't cover it.", "The remaining notes are on the crystal's structure and ground state.", "Another structure of this formula, one built by analogy with a form of Pt₂Si, in space group I4/mmm, lies 15 meV per atom below the crystal."]}, "run_times": {"this_property": ["r²SCAN single point with electric field gradients (12 atoms, 840 k-points): 87 s on 4 vCPUs (Intel Xeon).", "r²SCAN single point with electric field gradients on a coarser k-mesh as a check (12 atoms, 432 k-points): 54 s on 4 vCPUs (Intel Xeon).", "r²SCAN single point (12 atoms, 432 k-points): 22 s on 16 vCPUs (Intel Xeon).", "Together these used 15 vCPU-minutes."]}}